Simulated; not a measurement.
{"formula": "NiP2O6", "space_group": "C2/c", "property": "Bader charges", "method": {"name": "r²SCAN+U (U = 2.4 eV on Ni), with Bader's analysis of the density", "program": "our DFT code", "known_error": "In our tests on over 100 crystals, our DFT code's and VASP's mean charges of an element differed by 0.01 e in the median, and by about 0.3 e at most, in perchlorates, where our DFT code's match a calculation with all the electrons."}, "notes": ["Sites are numbered by element in the order of the structure's list, and are given only where an element's atoms differ by 0.05 e or more.", "A Bader charge is not an oxidation state: in a salt it's usually smaller, and in an alloy it also counts how the atoms share the space.", "Our own script averages the atoms' charges, and gives any maximum of the density on a bond between two like atoms of a non-metal or metalloid to those atoms.", "The remaining notes are on the crystal's structure and ground state.", "A crystal with this formula and space group has been made, but this one began from another, predicted structure, and needn't have the same arrangement of atoms.", "In our tests on oxides of divalent Mn or Ni, the gap in r²SCAN with a U was mostly too narrow, by up to 1.8 eV.", "r²SCAN+U can choose the wrong magnetic order, or give one to a crystal that really has none."], "structure": {"cell": {"a": 9.63, "b": 8.739, "c": 4.994, "beta": 108.16}, "sites": [["Ni", "4e", 0, 0.1038, 0.25], ["P", "8f", 0.2114, 0.4086, 0.239], ["O", "8f", 0.1246, 0.0752, 0.6619], ["O", "8f", 0.1476, 0.2533, 0.1919], ["O", "8f", 0.1466, 0.495, 0.4566]], "relaxed_in": "r²SCAN+U (U = 2.4 eV on Ni)", "starting_structure": "a calculated one from the Alexandria database"}, "values": {"mean_charges_e": {"Ni": 1.46, "P": 3.89, "O": -1.54}, "charges_of_unlike_sites_e": {"O1": -1.5, "O2": -1.52, "O3": -1.6}, "mean_basin_volumes_Å3": {"Ni": 8.7, "P": 2.8, "O": 14.2}}, "ground_state": {"method": "r²SCAN+U", "program": "our DFT code", "energy_above_hull_meV_per_atom": 0, "magnetic_order": "antiferromagnetic"}, "run_times": {"this_property": ["Our DFT code, r²SCAN+U single point with Bader charges (36 atoms, 112 k-points, spin-polarised): 60 s on 16 vCPUs (AMD EPYC)."]}}